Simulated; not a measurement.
{"material": "amorphous SiO₂/largely crystalline HfO₂ with an oxide layer of 50% Ba and 50% V", "family": "dipole layers between amorphous silica and largely crystalline hafnia", "design": {"dopant": "Ba", "codopant": "V", "share": 50}, "added_cations_1e14_per_cm2": {"Ba": 3.63, "V": 3.63}, "method": "Learned potentials made this structure. NEP89 quenched the two films, and PET-MAD relaxed them, and then, with every mass set to 25 u, melted the middle of the stack at 5000 K, held it at 3200 K for 4.5 ps, cooled it to 1400 K in 9 ps and then to 100 K, and relaxed it. r²SCAN at 500 eV (PAW, Γ point, dipole correction) then relaxed it for up to 12 steps, towards 0.12 eV/Å. Atoms tagged 0 stayed where the potentials put them, and those tagged 2 moved as one body. The undoped stacks' and crystalline oxides' values were calculated beforehand in the DFT code, with the same PAW files. A threshold shift is the vacuum step of a blank, which is the same stack with a layer of HfO₂, less this stack's.", "check_against_measurements": "This method missed its check: for six elements, differences between mean shifts were 0.32 V off, where 0.25 was allowed and predicting no change gives 0.44. That supports a large change's direction, and not its size. The other quantities are unchecked. No measured shift was compared for Ba. No measured shift was compared for V.", "limits": "There is no silicon channel, gate metal or fixed charge, and the layer was put at the interface by hand. The potentials have no explicit long-range electrostatics. PET-MAD's energies favour large dipoles more than r²SCAN's do, so it probably exaggerates differences between layers. The slab's free faces can set its gap. The melt's height is fixed by an assumed volume for each oxide, which the added thickness mostly repeats.", "note": "This is one small glass. Its step scatters from glass to glass by 0.6 to 1.2 V, depending on the layer, so only the mean of many is a prediction. A state's shares are as the DFT code divides it among the atoms, and another division would give other shares.", "zero_of_the_shifts": "The blank only adds HfO₂ to HfO₂, which should shift nothing, yet its vacuum step lies 0.26 ± 0.05 V from that of the stack with no layer, for an unknown cause. So the zero of these shifts is unsure by about that much, and those from the blank were mostly more negative than the measured ones.", "threshold_shift_of_all_cells_V": {"mean": -0.621, "standard_error": 0.083, "cells": 127, "mean_from_the_stack_with_no_layer": -0.362}, "r2SCAN": {"vacuum_step_hafnia_less_silica_eV": -1.172, "slab_gap_eV": 2.642, "highest_filled_state_shares": {"O": 0.94, "Si": 0.0, "Hf": 0.03, "V": 0.03, "Ba": 0.0}, "lowest_empty_state_shares": {"O": 0.29, "Si": 0.0, "Hf": 0.02, "V": 0.68, "Ba": 0.01}, "threshold_shift_V": -0.256, "largest_force_left_eV_per_angstrom": 0.867, "dopants": {"Ba": {"effective_coordination_number": 6.02, "oxygen_bond_angstrom": 2.737, "share_of_its_oxygens_on_Si": 0.23, "share_of_its_oxygens_on_Hf": 0.5}, "V": {"effective_coordination_number": 3.78, "oxygen_bond_angstrom": 1.703, "share_of_its_oxygens_on_Si": 0.0, "share_of_its_oxygens_on_Hf": 0.53}}, "Si_O_Si_bridges": 48, "oxygens_on_one_Si": 1, "O_O_bonds": 0}, "structure_from_the_learned_potentials": {"cell_angstrom": [10.5, 10.5, 30.0], "elements": "O Si Si Si O O O Si O O O Si Si O Si O Si Si Si O Si O O Si O O O Si Si O O O O O Si O O Si O O Si O O O O Si O O Si O O O O Si O Si O O O Si Si O O Si O O O O O O O O O O O O O O O Hf O O O Hf O O O Hf O O Hf O Hf O O O O Hf O O O Hf O O Hf O O Hf Hf Hf O O O Hf O Hf O O O O O Hf Hf Hf Hf O O O Hf Hf O O Hf O O O Hf Hf Hf O Hf O O O O O V Ba Ba Ba V V O O O O O O O O O Ba V O O O", "tags": "0011110000011011100100011010011000111010011111001101010011111000110111101221211111121212122121112112222112212112212122121212211112221222112122211111111111111111111111", "positions_angstrom": [[3.377, 3.662, 5.915], [4.443, 4.417, 6.899], [7.124, 6.513, 9.079], [3.71, 1.04, 12.367], [8.231, 2.274, 13.542], [1.474, 6.262, 12.003], [4.053, 10.207, 8.364], [3.452, 9.07, 7.361], [10.32, 10.194, 5.729], [0.429, 7.787, 7.012], [9.6, 4.135, 7.227], [3.618, 8.718, 11.975], [4.771, 10.269, 9.82], [0.727, 4.237, 5.271], [4.769, 3.67, 12.463], [4.134, 0.905, 10.78], [0.878, 7.657, 11.389], [1.226, 7.245, 8.36], [0.24, 4.218, 8.345], [3.488, 4.609, 12.898], [5.361, 7.169, 6.843], [0.87, 9.965, 8.184], [9.397, 2.346, 5.238], [8.38, 7.888, 11.433], [0.781, 1.232, 10.025], [4.699, 8.564, 6.457], [8.045, 1.585, 11.056], [9.644, 3.925, 5.64], [10.428, 0.563, 8.859], [1.962, 8.798, 11.857], [9.064, 10.371, 9.43], [4.219, 6.012, 6.776], [7.773, 5.666, 7.871], [6.551, 6.678, 5.851], [0.798, 2.698, 10.699], [4.806, 3.478, 10.863], [10.31, 3.648, 9.765], [0.819, 9.331, 6.683], [4.718, 2.183, 13.102], [2.749, 7.837, 8.199], [1.814, 3.294, 6.118], [8.215, 7.435, 9.863], [2.221, 1.412, 12.652], [4.01, 9.972, 12.936], [6.068, 4.615, 12.807], [3.066, 5.913, 12.012], [6.019, 4.172, 6.506], [0.948, 5.666, 8.457], [7.808, 0.111, 10.427], [6.373, 0.018, 9.669], [9.992, 1.498, 7.605], [9.907, 7.91, 11.998], [1.41, 1.772, 5.708], [3.619, 4.086, 9.944], [2.364, 9.515, 6.233], [7.235, 5.285, 6.361], [3.739, 0.27, 15.667], [2.258, 3.356, 10.466], [0.708, 7.749, 9.805], [8.752, 2.636, 12.088], [7.125, 5.241, 11.71], [4.112, 3.984, 8.424], [5.928, 7.349, 8.371], [10.37, 1.303, 6.024], [6.552, 5.497, 10.223], [10.387, 2.633, 12.044], [1.483, 3.366, 7.716], [7.616, 6.7, 12.283], [4.433, 8.856, 10.587], [7.812, 9.402, 11.548], [3.459, 5.636, 10.451], [8.346, 4.826, 5.245], [8.28, 3.876, 20.57], [3.323, 5.378, 22.945], [10.322, 0.127, 22.942], [0.056, 9.897, 19.734], [6.822, 7.905, 22.754], [9.475, 2.619, 15.852], [3.306, 4.391, 19.243], [3.46, 7.994, 20.522], [5.352, 9.086, 20.555], [9.958, 7.049, 19.006], [8.452, 7.29, 15.447], [10.323, 3.904, 24.33], [5.145, 3.922, 21.001], [8.571, 2.61, 24.702], [8.638, 6.71, 21.195], [1.572, 1.24, 23.224], [9.241, 9.989, 14.9], [5.072, 7.862, 24.71], [3.323, 3.902, 24.327], [8.596, 4.51, 17.63], [5.074, 1.239, 23.224], [8.206, 9.133, 20.314], [1.609, 7.252, 20.898], [6.327, 10.392, 14.893], [3.321, 2.651, 22.741], [8.816, 10.494, 18.943], [4.991, 6.597, 21.064], [1.576, 5.05, 24.761], [3.322, 0.124, 22.938], [8.573, 6.496, 23.241], [1.572, 2.61, 24.695], [8.207, 0.814, 17.098], [10.23, 8.18, 20.576], [8.573, 10.306, 24.758], [10.323, 5.38, 22.949], [6.855, 7.775, 20.684], [10.322, 9.159, 24.337], [4.82, 0.152, 19.34], [3.119, 9.616, 19.561], [5.073, 2.609, 24.696], [10.315, 2.655, 22.743], [8.817, 5.448, 19.39], [5.073, 5.049, 24.76], [7.661, 2.71, 17.676], [10.314, 7.906, 22.755], [8.57, 7.863, 24.716], [6.919, 1.156, 19.192], [6.821, 2.653, 22.742], [8.62, 1.418, 21.117], [8.572, 1.243, 23.227], [5.155, 5.204, 19.426], [5.075, 6.491, 23.238], [6.824, 3.902, 24.329], [3.95, 6.991, 18.575], [4.975, 1.359, 21.088], [0.12, 4.491, 19.835], [7.968, 1.054, 15.139], [3.323, 9.158, 24.333], [6.825, 5.378, 22.946], [1.574, 10.305, 24.755], [10.198, 2.747, 20.611], [5.072, 10.305, 24.756], [1.57, 7.863, 24.708], [8.574, 5.051, 24.762], [3.4, 2.801, 20.499], [6.751, 2.583, 20.665], [6.823, 9.157, 24.336], [1.567, 2.007, 20.992], [1.573, 6.492, 23.238], [6.824, 0.125, 22.942], [3.32, 7.903, 22.753], [6.905, 6.366, 19.257], [8.338, 4.187, 11.743], [8.806, 8.989, 17.589], [9.365, 8.554, 16.022], [8.005, 4.908, 15.049], [3.912, 2.93, 16.54], [1.392, 5.887, 17.997], [5.072, 9.825, 15.9], [0.192, 2.277, 17.037], [5.546, 5.497, 17.021], [1.345, 3.486, 17.002], [4.79, 8.06, 15.753], [3.88, 7.222, 12.555], [0.484, 8.142, 16.022], [5.498, 10.018, 17.527], [6.201, 3.555, 18.788], [9.76, 2.027, 18.666], [3.746, 1.758, 18.834], [1.349, 10.204, 14.397], [4.41, 6.702, 16.83], [0.964, 0.899, 16.651], [3.18, 5.904, 16.108], [6.707, 2.67, 15.976]]}, "structure_after_r2SCAN": {"cell_angstrom": [10.5, 10.5, 30.0], "elements": "O Si Si Si O O O Si O O O Si Si O Si O Si Si Si O Si O O Si O O O Si Si O O O O O Si O O Si O O Si O O O O Si O O Si O O O O Si O Si O O O Si Si O O Si O O O O O O O O O O O O O O O Hf O O O Hf O O O Hf O O Hf O Hf O O O O Hf O O O Hf O O Hf O O Hf Hf Hf O O O Hf O Hf O O O O O Hf Hf Hf Hf O O O Hf Hf O O Hf O O O Hf Hf Hf O Hf O O O O O V Ba Ba Ba V V O O O O O O O O O Ba V O O O", "tags": "0011110000011011100100011010011000111010011111001101010011111000110111101221211111121212122121112112222112212112212122121212211112221222112122211111111111111111111111", "positions_angstrom": [[3.377, 3.662, 5.915], [4.443, 4.417, 6.899], [7.128, 6.537, 9.065], [3.548, 1.334, 12.141], [8.068, 2.701, 13.486], [1.446, 6.438, 11.998], [4.053, 10.207, 8.364], [3.452, 9.07, 7.361], [10.32, 10.194, 5.729], [0.429, 7.787, 7.012], [9.6, 4.135, 7.227], [3.458, 8.98, 11.992], [4.773, 10.389, 9.794], [0.727, 4.237, 5.271], [4.716, 3.889, 12.459], [4.16, 1.125, 10.642], [0.813, 7.794, 11.353], [1.226, 7.245, 8.36], [0.24, 4.218, 8.345], [3.488, 4.883, 12.911], [5.361, 7.169, 6.843], [0.87, 9.965, 8.184], [9.397, 2.346, 5.238], [8.334, 7.965, 11.392], [0.808, 1.204, 10.018], [4.699, 8.564, 6.457], [7.972, 1.628, 11.121], [9.644, 3.925, 5.64], [10.428, 0.563, 8.859], [1.828, 9.003, 11.768], [9.053, 10.419, 9.463], [4.219, 6.012, 6.776], [7.773, 5.666, 7.871], [6.551, 6.678, 5.851], [0.95, 2.615, 10.837], [4.797, 3.695, 10.87], [10.398, 3.562, 9.77], [0.819, 9.331, 6.683], [4.459, 2.401, 13.038], [2.749, 7.837, 8.199], [1.814, 3.294, 6.118], [8.22, 7.468, 9.838], [2.006, 1.79, 12.085], [3.68, 10.341, 12.878], [6.073, 4.742, 12.819], [3.047, 6.152, 11.985], [6.019, 4.172, 6.506], [0.948, 5.666, 8.457], [7.779, 0.187, 10.423], [6.368, 0.11, 9.621], [9.992, 1.498, 7.605], [9.848, 8.051, 11.965], [1.41, 1.772, 5.708], [3.605, 4.26, 9.923], [2.364, 9.515, 6.233], [7.235, 5.285, 6.361], [3.215, 1.108, 15.452], [2.253, 3.55, 10.385], [0.656, 7.781, 9.771], [8.68, 2.795, 12.022], [7.107, 5.326, 11.678], [4.112, 3.984, 8.424], [5.928, 7.349, 8.371], [10.37, 1.303, 6.024], [6.472, 5.629, 10.234], [10.294, 2.644, 12.062], [1.483, 3.366, 7.716], [7.606, 6.78, 12.287], [4.4, 9.071, 10.682], [7.714, 9.452, 11.514], [3.462, 5.829, 10.436], [8.346, 4.826, 5.245], [7.82, 4.819, 20.687], [2.853, 6.361, 23.053], [9.851, 1.11, 23.05], [-0.391, 10.858, 19.899], [6.351, 8.888, 22.862], [8.954, 3.6, 15.938], [2.849, 5.332, 19.335], [2.991, 8.938, 20.622], [4.89, 10.039, 20.637], [9.507, 7.971, 19.117], [7.805, 8.274, 15.604], [9.852, 4.887, 24.438], [4.701, 4.882, 21.094], [8.1, 3.594, 24.81], [8.164, 7.659, 21.296], [1.102, 2.224, 23.332], [8.805, 10.859, 15.007], [4.601, 8.846, 24.818], [2.853, 4.886, 24.435], [8.118, 5.454, 17.739], [4.604, 2.223, 23.332], [7.738, 10.056, 20.353], [1.145, 8.203, 21.011], [5.884, 11.253, 14.97], [2.85, 3.635, 22.849], [8.394, 11.443, 19.055], [4.523, 7.55, 21.163], [1.106, 6.034, 24.869], [2.852, 1.108, 23.047], [8.102, 7.479, 23.35], [1.101, 3.593, 24.803], [7.789, 1.733, 17.187], [9.76, 9.115, 20.685], [8.102, 11.29, 24.866], [9.853, 6.363, 23.057], [6.381, 8.721, 20.793], [9.851, 10.143, 24.445], [4.333, 1.098, 19.444], [2.653, 10.535, 19.62], [4.602, 3.592, 24.804], [9.844, 3.639, 22.851], [8.346, 6.387, 19.504], [4.602, 6.032, 24.868], [7.208, 3.632, 17.749], [9.843, 8.89, 22.864], [8.099, 8.847, 24.824], [6.471, 2.094, 19.271], [6.351, 3.636, 22.85], [8.153, 2.363, 21.205], [8.101, 2.226, 23.335], [4.703, 6.142, 19.526], [4.604, 7.475, 23.346], [6.353, 4.886, 24.438], [3.486, 7.92, 18.656], [4.512, 2.318, 21.182], [-0.346, 5.422, 19.932], [7.513, 1.922, 15.231], [2.852, 10.142, 24.442], [6.354, 6.362, 23.054], [1.103, 11.289, 24.863], [9.736, 3.686, 20.71], [4.601, 11.288, 24.864], [1.099, 8.847, 24.816], [8.104, 6.034, 24.87], [2.934, 3.765, 20.622], [6.295, 3.52, 20.758], [6.352, 10.141, 24.444], [1.103, 2.971, 21.111], [1.102, 7.476, 23.346], [6.353, 1.108, 23.05], [2.85, 8.886, 22.861], [6.437, 7.316, 19.357], [8.309, 4.296, 11.492], [8.534, 9.947, 17.692], [8.899, 9.435, 16.101], [7.493, 5.91, 15.182], [3.457, 3.843, 16.727], [0.931, 6.8, 18.106], [4.554, 10.748, 15.905], [-0.284, 3.177, 17.053], [5.068, 6.385, 17.115], [0.868, 4.382, 17.081], [4.348, 8.975, 15.871], [3.774, 7.496, 12.586], [-0.022, 8.901, 15.932], [4.855, 11.146, 17.527], [5.745, 4.479, 18.872], [9.35, 2.954, 18.734], [3.236, 2.699, 18.974], [0.846, 10.984, 14.272], [3.942, 7.61, 16.928], [0.488, 1.839, 16.511], [2.702, 6.835, 16.199], [6.26, 3.558, 16.023]]}, "run_times": ["melt and quench of 2 cells with the learned potential PET-MAD, 64 runs (166 atoms): 2,913 to 5,235 s each on 4 vCPUs (AMD EPYC, Intel Xeon).", "r²SCAN relaxation, 128 runs (166 atoms): 122 to 1,188 s each on 16 vCPUs (AMD EPYC, Intel Xeon).", "HSE06 single point, 4 runs (166 atoms): 581 to 1,053 s each on 16 vCPUs (AMD EPYC)."]}